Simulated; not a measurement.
{"property": "core-level binding energies and their shifts (XPS)", "surface": "bare hexagonal La₂O₃(0001)", "species": "Hf(NMe2)4 (tetrakis(dimethylamido)hafnium), adsorbed whole. Its Hf is bonded to 1 O of the surface; 3 of its N are each bonded to 1 La of the surface.", "structure_from": "r²SCAN+rVV10 in our DFT code relaxed it, after a search with a learned potential. It's the lowest structure found in which the adsorbate stays whole, and its reactions, which may lead lower, weren't searched for. In that functional it lies at -2.66 eV from the clean slab and the free adsorbate.", "series": ["Core levels after adsorption of compounds of Hf on bare hexagonal La₂O₃(0001), changing the ligands", "Core levels after adsorption of the compounds M(NMe2)4 on bare hexagonal La₂O₃(0001), changing the central atom M", "Core levels after adsorption of Hf(NMe2)4 on bare oxides, changing the oxide", "Core levels after adsorption of Hf(NMe2)4 on hexagonal La₂O₃(0001), changing how the surface is ended"], "slab": "The slab was cut from the bulk crystal, with 2 layers of five planes, of which the lowest is held. Its back is bare and relaxed. Here its cell has 54 O, 36 La, Hf, 8 C, 4 N and 24 H in all, on 1.20 nm², which makes 0.83 of the added species per nm².", "definition": "A binding energy is the energy that takes one electron out of that atom's core shell, with the other electrons relaxed and the nuclei held, as in the main line of an X-ray photoelectron spectrum (XPS). It counts from the clean face's vacuum level, with the substrate's own lines held where they are on the clean face, as spectra are aligned in practice. A measured spectrum counts from the sample's Fermi level, and so lies several eV lower, so it's the distances between the lines here, the substrate's included, that compare with one. A shift is this line less the other, so that a positive one is a higher binding energy. Its initial-state part is the change in the depth of the shell's Kohn–Sham level without a hole, and its final-state part is the rest, which is negative where the hole is better screened. Satellites, multiplets and vibrations are left out.", "method": "Plane-wave PAW DFT in VASP 6.6.1, in r²SCAN, HSE06 and PBEsol, all on that one structure, with a cutoff of 450 eV, real-space projectors, Gaussian smearing of 0.05 eV, the Γ point, and the Coulomb kernel cut off across the vacuum. The PAW files are O, La, Hf_sv_GW, C, N_GW and H. Each energy is the difference of two self-consistent total energies, with and without the hole (ΔSCF). The hole is spherical and has no spin, and the rest of the core is frozen. The runs have no spin. The electron leaves the slab. Our own classical correction turns the thin slab, with a hole in every cell, into a thick solid with one hole. It treats the hole as a charge in a layered dielectric (after Komsa and Pasquarello, Phys. Rev. Lett. 110, 095505, 2013), whose permittivity is the slab's own answer to a field in r²SCAN. With a hole the bands' fillings are held, with few or no empty bands, so VASP's warnings of too few bands and of their order are expected. The energy is minimised until a step gains under 3 meV, or for at most 16 steps (twice, if those still gain over 30), in PBEsol from the ground state's orbitals, and then in each other functional from the last one's. That aims at the state which grows out of the ground state, though where the hole pulls an empty level down, electrons can drift into it. Charges are Bader's, from critic2, and count the hole's own. They're only a rough guide to a shift, since a hole makes its atom's basin swell, and the border between two atoms of one element moves easily. So a species' gain of Bader electrons overstates what the hole draws from the slab, most of all where its atom is bonded to the surface. A bond here is a distance within about 0.4 Å of the sum of two covalent radii.", "scale": "The calculation gives only differences, so each functional is made to match one measured line of each element, which no shift depends on: Hf 4f7/2 at 14.2 eV from the Fermi level in hafnium (as given by the X-Ray Data Booklet), with HSE06 made to match r²SCAN on HfCl4 gas instead; N 1s at 405.52 eV in NH3 gas (as given by Jana and Herbert, 2023); C 1s at 290.84 eV in CH4 gas (as given by Wang and Chong, 2025); O 1s at 539.9 eV in H2O gas (as given by Ozaki et al., 2016). ", "known_errors": "Our lab check was on OH, water and small molecules on oxides, half of them on TiO₂. r²SCAN missed 14 measured shifts between two lines of one element in one sample by 0.30 eV on average, or 11% of their mean size (HSE06 by 0.31 eV and PBEsol by 0.29 eV), and by 1.1 at most, and had the right sign in 14 of the 14 of 0.2 eV or more. It missed 4 distances between lines of unlike elements by 0.34 eV on average, or 0.16% (HSE06 by 0.26 eV and PBEsol by 0.53 eV), and by 0.5 at most. That met our own marks. It had no case like this one, with such a species on this sort of substrate, so these values' errors may be larger. A transition metal's own line in a compound is less sure: r²SCAN missed 6 measured shifts of Ti, Cr, Fe and Co between gases by 0.45 eV on average, or 18% (HSE06 by 0.30 eV). The scale of Hf is set in a metallic crystal, and carries over to other materials less well. On such scales r²SCAN's binding energies of gases were off from measurements by -0.1 to +0.1 eV for Sn, -1.2 to -0.3 eV for Ti, -1.1 to -0.3 eV for Cr, +0.3 to +0.4 eV for Fe and +0.2 to +0.9 eV for Co (at most 0.3%), and no other element was tested. A distance between such a line and another element's has that error too, and shifts between like compounds should be surer. On the molecules by which we chose the PAW files, r²SCAN's shifts differed on average from those of all-electron PySCF, whose whole core relaxes, by 0.04 eV for Hf (2%; 3 molecules; 0.25 eV in the final-state part alone), 0.04 eV for N (1%; 8 molecules; 0.02 eV in the final-state part alone), 0.05 eV for C (1%; 10 molecules; 0.03 eV in the final-state part alone) and 0.03 eV for O (2%; 8 molecules; 0.05 eV in the final-state part alone). In tests on a few insulators and semiconductors, a line moved by 0.03 eV on average and 0.16 at most with the holes twice as far apart, at the same coverage (21 holes, in PBEsol); by 0.03 eV on average and 0.10 at most with a thicker slab (9 holes, in PBEsol); by 0.01 eV on average and 0.08 at most with a finer k-mesh (15 holes, in PBEsol); by 0.03 eV on average and 0.13 at most with a cutoff of 600 eV and exact projectors (9 holes, in r²SCAN). Between our thin slabs of one compound, the distance of the substrate's own lines from each other varies by up to about 0.4 eV (0.7 in SrTiO₃). No shift of a surface species from a free molecule was checked against measurements, and such a one also has the error of the face's vacuum level. The lines are for this coverage, and include the field of the species in the other cells. In three PBEsol tests outside metals, a quarter of the coverage moved a line by 0.14 to 0.37 eV, or 14 to 27% of the species' change to the vacuum level. A line also depends on its structure: bonds 0.02 Å shorter moved one molecule's Hf 4f by 0.22 eV.", "not_calculated": "La's line, which charge transfer splits in two.", "substrate": {"about": "Its own lines are of a hole on one atom near the clean slab's middle, which is only 5 Å under its outermost atoms, moved by their initial-state shifts to the mean of that element's atoms there.", "doubt": "The energy of the hole in O was slow to settle, so such a line, and the shifts from it, are less sure.", "binding_energy_eV": {"O 1s": {"r²SCAN": 533.14, "HSE06": 533.09, "PBEsol": 533.43}}, "electronic_permittivity_in_the_slab's_middle_in_r²SCAN": 4.4, "change_of_the_vacuum_level_from_the_clean_face's_in_r²SCAN_eV": -0.02}, "lines": [{"line": "Hf 4f7/2", "atom": "Hf1", "which_is": "Hf in Hf(NMe2)4, bonded to 4 N, and to O of the surface", "atoms_like_it_with_itself": 1, "bond_lengths_ang": {"N": [2.1, 2.11, 2.13, 2.14], "surface O": [2.11]}, "height_over_the_clean_face's_outermost_heavy_atom_ang": 2.4, "doubt": "Its energy was slow to settle, as La₂O₃'s is without a hole too, and so is a little less sure.", "binding_energy_eV": {"r²SCAN": 19.9, "HSE06": 19.95, "PBEsol": 19.6}, "shifts": [{"from": "free Hf(NMe2)4's Hf bonded to 4 N", "eV": {"r²SCAN": -0.3, "HSE06": -0.24, "PBEsol": -0.32}, "initial-state_part_in_r²SCAN_eV": 0.7, "final-state_part_in_r²SCAN_eV": -1.0}], "in_r²SCAN": {"bader_charge_without_and_with_the_hole_e": [2.41, 2.41], "species'_gain_of_bader_electrons_with_the_hole": 0.24, "correction_for_the_hole's_images_already_included_eV": 3.35}}, {"line": "N 1s", "atom": "N2", "which_is": "N in Hf(NMe2)4, bonded to 2 C and Hf, and to La of the surface", "atoms_like_it_with_itself": 3, "bond_lengths_ang": {"C": [1.45, 1.46], "Hf": [2.13], "surface La": [2.78]}, "height_over_the_clean_face's_outermost_heavy_atom_ang": 2.2, "doubt": "Its energy was slow to settle, as La₂O₃'s is without a hole too, and so is a little less sure.", "binding_energy_eV": {"r²SCAN": 402.41, "HSE06": 402.48, "PBEsol": 402.54}, "shifts": [{"from": "free Hf(NMe2)4's N bonded to 2 C and Hf", "eV": {"r²SCAN": -0.55, "HSE06": -0.53, "PBEsol": -0.59}, "initial-state_part_in_r²SCAN_eV": 0.46, "final-state_part_in_r²SCAN_eV": -1.01}], "in_r²SCAN": {"bader_charge_without_and_with_the_hole_e": [-1.29, -1.21], "species'_gain_of_bader_electrons_with_the_hole": 0.16, "range_of_the_like_atoms'_initial-state_shifts_from_this_one_eV": [-0.06, 0.09], "correction_for_the_hole's_images_already_included_eV": 3.3}}, {"line": "C 1s", "atom": "C3", "which_is": "C in Hf(NMe2)4, bonded to 3 H and N", "atoms_like_it_with_itself": 8, "bond_lengths_ang": {"H": [1.09, 1.1, 1.1], "N": [1.45]}, "height_over_the_clean_face's_outermost_heavy_atom_ang": 2.7, "doubt": "Its energy was slow to settle, as La₂O₃'s is without a hole too, and so is a little less sure.", "binding_energy_eV": {"r²SCAN": 290.08, "HSE06": 290.12, "PBEsol": 290.01}, "shifts": [{"from": "free Hf(NMe2)4's C bonded to 3 H and N (the mean of 8 such atoms, at 290.92 eV in r²SCAN, which lie from 290.85 to 290.98)", "eV": {"r²SCAN": -0.84, "HSE06": -0.82, "PBEsol": -0.89}, "initial-state_part_in_r²SCAN_eV": 0.23, "final-state_part_in_r²SCAN_eV": -1.07}], "in_r²SCAN": {"bader_charge_without_and_with_the_hole_e": [0.36, -0.78], "species'_gain_of_bader_electrons_with_the_hole": 0.13, "range_of_the_like_atoms'_initial-state_shifts_from_this_one_eV": [-0.47, 0.19], "correction_for_the_hole's_images_already_included_eV": 3.34}}, {"line": "N 1s", "atom": "N4", "which_is": "N in Hf(NMe2)4, bonded to 2 C and Hf", "atoms_like_it_with_itself": 1, "bond_lengths_ang": {"C": [1.45, 1.45], "Hf": [2.1]}, "height_over_the_clean_face's_outermost_heavy_atom_ang": 4.5, "doubt": "Its energy was slow to settle, as La₂O₃'s is without a hole too, and so is a little less sure.", "binding_energy_eV": {"r²SCAN": 401.77, "HSE06": 401.82, "PBEsol": 401.92}, "shifts": [{"from": "free Hf(NMe2)4's N bonded to 2 C and Hf", "eV": {"r²SCAN": -1.19, "HSE06": -1.18, "PBEsol": -1.21}, "initial-state_part_in_r²SCAN_eV": -0.31, "final-state_part_in_r²SCAN_eV": -0.88}], "in_r²SCAN": {"bader_charge_without_and_with_the_hole_e": [-1.27, -1.21], "species'_gain_of_bader_electrons_with_the_hole": 0.18, "correction_for_the_hole's_images_already_included_eV": 3.56}}, {"line": "O 1s", "atom": "O5", "which_is": "surface O bonded to 3 La, and to Hf of the species", "atoms_like_it_with_itself": 1, "bond_lengths_ang": {"La": [2.44, 2.44, 2.45], "species Hf": [2.11]}, "height_over_the_clean_face's_outermost_heavy_atom_ang": 0.2, "doubt": "Its energy was slow to settle, as La₂O₃'s is without a hole too, and so is a little less sure.", "binding_energy_eV": {"r²SCAN": 533.81, "HSE06": 533.81, "PBEsol": 533.97}, "shifts": [{"from": "the substrate's own line", "eV": {"r²SCAN": 0.67, "HSE06": 0.72, "PBEsol": 0.55}, "initial-state_part_in_r²SCAN_eV": 0.51, "final-state_part_in_r²SCAN_eV": 0.16}], "in_r²SCAN": {"bader_charge_without_and_with_the_hole_e": [-1.38, -0.85], "correction_for_the_hole's_images_already_included_eV": 3.14}}], "agreement_of_the_functionals": {"shifts_whose_sign_they_agree_on": 5, "shifts_whose_sign_they_disagree_on": 0, "their_mean_span": "0.08 eV, or 12% of the shifts' mean size"}, "clean_face's_top_atoms'_binding_energies_in_r²SCAN_eV": ["O bonded to 3 La, 0.0 Å deep: 533.11", "O bonded to 6 La, 2.1 Å deep: 532.89"], "structure": {"about": "In Å, with z along the outward normal. The atoms with lines are numbered, and the rest of the species and the slab's nearest atoms follow.", "cell_ang": [[11.786, 0.0, 0.0], [-5.893, 10.207, 0.0], [0.0, 0.0, 27.0]], "atoms": ["Hf1 0.00 0.00 0.00", "N2 -0.51 2.06 -0.18", "C3 0.03 3.30 0.34", "N4 -0.01 0.04 2.10", "O5 0.01 0.00 -2.11", "C -1.94 1.99 0.12", "H -0.39 4.17 -0.19", "H -0.22 3.44 1.41", "H 1.11 3.34 0.22", "H -2.13 1.97 1.21", "H -2.40 1.09 -0.31", "H -2.48 2.84 -0.31", "C 2.70 -1.64 0.55", "N 2.05 -0.58 -0.20", "C 2.74 0.69 0.06", "H 2.67 -1.46 1.63", "H 2.25 -2.60 0.34", "H 3.77 -1.71 0.26", "H 2.22 1.53 -0.42", "H 3.76 0.66 -0.35", "H 2.81 0.90 1.14", "C 0.66 1.08 2.85", "C -0.60 -0.89 3.04", "H 1.13 1.82 2.20", "H 1.46 0.67 3.50", "H -0.03 1.61 3.52", "H -1.13 -1.69 2.54", "H 0.16 -1.35 3.70", "H -1.32 -0.39 3.71", "C -2.81 -1.67 0.37", "N -1.45 -1.53 -0.12", "C -0.71 -2.77 0.07", "H -3.36 -0.73 0.28", "H -3.36 -2.43 -0.20", "H -2.84 -1.99 1.43", "H 0.28 -2.72 -0.41", "H -0.55 -3.02 1.12", "H -1.24 -3.61 -0.40", "O -1.98 -3.48 -2.60", "O 4.04 0.00 -2.60", "O -2.00 3.46 -2.58", "La -0.01 2.31 -2.91", "La -1.96 -1.18 -2.91", "La 2.04 -1.13 -2.90", "O -3.91 6.80 -2.30", "O -3.90 -6.82 -2.31", "O -3.90 0.00 -2.30", "La -5.83 5.64 -2.99", "La -3.96 2.24 -2.99", "La -1.94 -7.89 -2.99", "O -1.89 1.04 -4.42", "O 0.07 -2.18 -4.42", "O 1.88 1.13 -4.43", "O -5.87 -3.41 -2.29", "La -1.95 5.74 -2.99", "La -3.97 -4.59 -3.00"]}, "run_times": ["the ground state of a slab in VASP, in PBEsol and then r²SCAN and then HSE06, with its answer to a field (127 atoms): 5,899 s on 16 vCPUs (AMD EPYC).", "a core hole of a slab in VASP, in PBEsol and then r²SCAN and then HSE06, 5 runs (127 atoms): 2,501 to 3,691 s each on 16 vCPUs (AMD EPYC, Intel Xeon)."]}